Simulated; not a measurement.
{"step": "CH3C(O)CHC(CH2)O* → CH3CCHC(CH2)O* + O*", "face": "NiAl(100)", "about": "Part of a network of reactions for the thermal atomic layer deposition of NiAl on itself. The slab was cut from the crystal at rev-vdW-DF2's lattice (a = 2.881 Å), and is 8.6 Å thick, with its lowest 57% of atoms held and Al outermost. In rev-vdW-DF2 its surface energy is 26% above that of the lowest face that was tried, (110), at chemical potentials midway between those of the film's equilibria with its two neighbouring solids. In rev-vdW-DF2's tests of this slab with Cl, CO and an adatom, a finer k-mesh than the energies' moved an energy of adsorption by up to 0.02 eV (1.4%), a wider cell (where the site was the same) by 0.007 eV (0.4%), and more held layers by 0.03 eV (1.9%), where the percentages are of those energies' mean size.", "method": "Plane-wave PAW DFT in our DFT code. rev-vdW-DF2 made the structures and vibrations, from starts that learned potentials proposed, and r²SCAN+rVV10, optB88-vdW and RPBE are single points on those structures. optB88-vdW is close kin to rev-vdW-DF2, so their agreement shows little, and RPBE has no dispersion, so it binds large fragments too weakly. A star marks what is adsorbed. Each fragment is alone in its cell on a clean face, where a film that grows is crowded and rough. Energies are electronic, with no zero-point energy unless they say so. The slab is Al48Ni36, with its lowest 48 atoms held, in a cell of 1.00 nm² by 25 Å, with a dipole correction. Its k-mesh is 2×2 shifted for structures and 3×3 shifted for energies, which are extrapolated from a Gaussian smearing of 0.2 eV. Each energy had a search for lower electronic states. rev-vdW-DF2's also tested for a magnet, and the other methods have spin only where it found one. Wavenumbers are with the slab held still, so by the reduced mass the stretch of a bond to one of its atoms is too low, by up to about half where that atom is much the lighter. Reactants and products are each at their lowest found, and apart, from runs that aren't among those timed here. Atoms count as bonded within 1.22 times the sum of their covalent radii plus 0.1 Å, and hollows of different stacking aren't told apart.", "search": "The learned potential PET-MAD began 18 scans and 40 guesses with the bonds half made, and refined the lowest, which it also tried at 24 other places. Another learned potential climbed from 32 copies of the lowest tops. DFT tried 2 of the lowest paths, and a lower one may exist. Moves between sites and conformers are taken to be faster than the step. One calculator jumped between all these structures, which is the likely cause of any warning on its trajectory's energy.", "known_errors": ["Against 15 barriers of small molecules on Ru, Rh, Ir and NiAl, derived from measurements (three are those of functionals that match molecular beams, one of them RPBE), the mean absolute error was 0.41 eV (46% of the mean size) in rev-vdW-DF2, 0.50 (55%) in r²SCAN+rVV10, 0.35 (39%) in optB88-vdW and 0.16 (18%) in RPBE. On average rev-vdW-DF2 put the 7 from the gas 0.56 eV (77%) too low, the 5 splittings on the surface 0.29 eV (31%) too low and the 3 recombinations 0.28 eV (22%) too high. In rev-vdW-DF2, 29 differences between them of over 0.2 eV (0.87 on average) were 58% off, and 86% had the right sign. So rev-vdW-DF2 missed our pass mark (0.2 eV and 25%, with differences under 50% off and 85% right in sign). RPBE met it. Trends between faces are barely tested. No measured case had a halogen, a precursor or a large ligand, or was on Mo or a silicide.", "A random 162 steps were searched again on PET-MAD alone, about three times as hard and from another seed. In rev-vdW-DF2 its top was over 0.1 eV lower (about 14% of a typical barrier) in 24, and that much higher in 11. Only 10 of the lower ones were converged saddles that lead to the products, and those were at most 0.5 eV lower.", "As a test of the program alone, VASP made r²SCAN+rVV10 single points on the same structures for 1099 steps of smaller fragments without spin. Its barriers differed from our DFT code's by a mean 0.004 eV (0.6% of their mean size), and by at most 0.03."], "outcome": "The top is a saddle that was converged on DFT's forces, with a negative curvature along its mode. DFT relaxations from its two sides gave the structures before and after it. Those could stop at 0.05 eV/Å, so either may be a shelf and no true minimum.", "top_above_the_reactants_eV": {"rev-vdW-DF2": 0.51, "r²SCAN+rVV10": 0.51, "optB88-vdW": 0.43, "RPBE": 0.44, "range": "0.08 eV, 17% of their mean size (0.08 eV without RPBE)"}, "reaction_energy_eV": {"rev-vdW-DF2": -0.34, "r²SCAN+rVV10": -0.28, "optB88-vdW": -0.47, "RPBE": -0.43, "range": "0.19 eV, 50% of their mean size (0.19 eV without RPBE)", "signs": "agree"}, "rates": {"about": "By transition-state theory, at kT/h over the highest in free energy of the top and the two sides, with no tunnelling, diffusion or count of equivalent paths. Where two fragments meet, a constant is per site, and is to be multiplied by both coverages. The adsorbate's atoms vibrate harmonically on a rigid slab, with imaginary modes and those under 50 cm⁻¹ raised to that, which understates the entropy of what is loosely bound.", "°C": [200, 300, 400], "forward": {"rev-vdW-DF2_zero_point_change_to_the_top_eV": -0.05, "rev-vdW-DF2_prefactor_over_the_top_at_300_°C_per_s": "1.2e+13", "log10_rate_constant_per_s": {"rev-vdW-DF2": [8.2, 9.1, 9.7], "r²SCAN+rVV10": [8.1, 9.0, 9.7], "optB88-vdW": [9.0, 9.8, 10.3], "RPBE": [8.9, 9.7, 10.2], "range": [0.9, 0.8, 0.6], "range_without_RPBE": [0.9, 0.8, 0.6]}}, "backward": {"rev-vdW-DF2_zero_point_change_to_the_top_eV": -0.01, "rev-vdW-DF2_prefactor_over_the_top_at_300_°C_per_s": "5.4e+12", "log10_rate_constant_per_s": {"rev-vdW-DF2": [3.7, 5.3, 6.4], "r²SCAN+rVV10": [4.3, 5.8, 6.9], "optB88-vdW": [3.1, 4.8, 6.0], "RPBE": [3.5, 5.2, 6.3], "range": [1.2, 1.0, 0.9], "range_without_RPBE": [1.2, 1.0, 0.9]}}}, "in_rev-vdW-DF2": {"apart": {"CH3C(O)CHC(CH2)O*": "C to 1 Al (×3); O to 2 Al (×2)", "CH3CCHC(CH2)O*": "C to 1 Al (×2); O to 2 Al; C to 2 Al", "O*": "O to 2 Al"}, "along_the_path": {"before": {"eV_against_the_top_on_the_structures_mesh": -0.5, "parting_C8–O13_Å": 1.52, "bonded": "C to 1 Al (×3); O to 2 Al (×2)"}, "top": {"eV_against_the_top_on_the_structures_mesh": 0.0, "parting_C8–O13_Å": 2.21, "bonded": "C to 1 Al (×3); O to 1 Al; O to 2 Al"}, "after": {"eV_against_the_top_on_the_structures_mesh": -0.25, "parting_C8–O13_Å": 3.08, "bonded": "C to 1 Al (×4); O to 1 Al; O to 2 Al"}}, "at_the_top": {"bonds_to_the_slab_Å": {"C1–Al(s)": [2.13], "O5–Al(s)": [1.84], "C6–Al(s)": [2.21], "C8–Al(s)": [2.03], "O13–Al(s)": [1.81, 1.81]}, "own_bonds_Å": {"C1–C4": 1.42, "C4–O5": 1.32, "C4–C6": 1.47, "C6–C8": 1.46, "C8–C9": 1.48}, "bader_charge_e": -3.43, "bader_charges_e": {"C1": -0.49, "C4": 0.64, "O5": -1.35, "C6": -0.44, "C8": -0.46, "C9": 0.05, "O13": -1.52}, "work_function_eV": {"clean": 4.22, "with_it": 3.81}, "largest_move_of_a_slab_atom_Å": 0.23, "wavenumbers_cm-1": "209i 122 146 157 196 236 269 277 334 360 385 436 488 497 505 584 659 719 784 870 898 912 964 1010 1080 1156 1210 1284 1328 1343 1396 1418 1430 2886 2948 2950 2993 3006 3088", "structure_Å": "C1 0.00 0.00 2.13; H2 -0.98 0.30 2.52; H3 0.85 0.57 2.52; C4 0.19 -1.40 1.99; O5 -0.86 -2.16 1.71; C6 1.52 -2.02 2.00; H7 2.18 -1.60 2.79; C8 1.51 -3.47 1.81; C9 1.63 -4.34 3.00; H10 2.39 -3.99 3.71; H11 1.82 -5.40 2.75; H12 0.65 -4.30 3.50; O13 3.56 -4.04 1.22; Al(s) -0.11 0.33 0.02; Al(s) -1.68 -2.18 0.06; Al(s) 2.21 -1.39 -0.01; Al(s) 0.69 -3.83 -0.02; Al(s) 3.14 -5.31 0.00; Al(s) 4.59 -3.07 0.07"}}, "run_times": ["a search for a fragment's poses with the learned potential PET-MAD (97 atoms): 751 s on 16 vCPUs (AMD EPYC).", "a search for a step's saddles with the learned potential PET-MAD (97 atoms): 1,064 s on 16 vCPUs (Intel Xeon).", "rev-vdW-DF2 search for a saddle and its ends in our DFT code, with the learned potential PET-MAD choosing the steps (97 atoms): 444 s on 16 vCPUs (AMD EPYC).", "rev-vdW-DF2 relaxation of a slab in our DFT code (84 atoms): 53 s on 16 vCPUs (Intel Xeon).", "rev-vdW-DF2 single point on a slab in our DFT code, with a search for lower electronic states, 3 runs (84 to 97 atoms): 25 to 516 s each on 16 vCPUs (AMD EPYC, Intel Xeon).", "r²SCAN+rVV10 single point on a slab in our DFT code, with a search for lower electronic states, 2 runs (84 to 97 atoms): 121 to 214 s each on 16 vCPUs (AMD EPYC, Intel Xeon).", "optB88-vdW single point on a slab in our DFT code, with a search for lower electronic states, 2 runs (84 to 97 atoms): 37 to 58 s each on 16 vCPUs (AMD EPYC, Intel Xeon).", "RPBE single point on a slab in our DFT code, with a search for lower electronic states, 2 runs (84 to 97 atoms): 32 to 58 s each on 16 vCPUs (AMD EPYC, Intel Xeon).", "searches for saddles and their ends with a learned potential, and not DFT (97 atoms): 20 s on one shared H100.", "rev-vdW-DF2 force constants of an adsorbate by finite differences in our DFT code, 3 runs (97 atoms): 297 to 599 s each on 16 vCPUs (AMD EPYC, Intel Xeon)."]}